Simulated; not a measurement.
{"formula": "Ba2In2Ge", "space_group": "C2/m", "property": "orbital make-up of the electronic states", "method": {"name": "r²SCAN, with Löwdin's projections of the states", "program": "our DFT code", "known_error": "In our tests on 61 crystals, our DFT code and VASP agreed within 0.05 eV on a centre and 1 point on a share nine times in ten, but another choice of orbitals often changes a share by 10 to 60% of itself, and typically moves a centre by 0.1 eV, or by 0.3 for an early metal's d and 0.7 for a metal's p."}, "notes": ["Our DFT code projects the states on free atoms' orbitals, made orthogonal by Löwdin's method, and our own script averages over energy, so counts and shares are approximate.", "A shell's centre is the mean energy of the middle 80% of its filled states, over all its element's atoms, and its marks are the means around their 10% and 90% points. Its count includes its share of the bonds, so a formally empty shell has one too.", "Energies are from the Fermi level, and states are counted down to −17 eV. A shell may have gaps between its marks, so its centre is a mean and needn't be a level. Weight in a distant band can pull a mark far out, and the centre too.", "Densities of states are of both spins, and are converged to about 5%, except beside narrow peaks and in dips. Those at the Fermi level are averaged over about 0.1 eV, so beside a steep edge they take in its tail.", "The rest of the states lies in shells that aren't named, such as most elements' outer s, or in no orbital, as between the atoms. Most metals' empty p shells aren't projected on, so their neighbours' counts and shares take in part of that weight.", "The empty d shell of Ba is projected on for the shares, and not for the counts.", "The d shell of Ba is wide enough to take in part of the neighbours' states, so its weight at the Fermi level can be too high.", "These states are calculated without spin–orbit coupling, which would split Ba 5p and In 5p."], "structure": {"cell": {"a": 13.284, "b": 4.55, "c": 12.696, "beta": 112.81}, "sites": [["Ba", "4i", 0.0989, 0, 0.3959], ["Ba", "4i", 0.2884, 0, 0.8641], ["In", "4i", 0.0161, 0, 0.8976], ["In", "4i", 0.3752, 0, 0.375], ["Ge", "4i", 0.4212, 0, 0.1789]], "relaxed_in": "r²SCAN", "starting_structure": "a calculated one from the Alexandria database"}, "values": {"filled_shells": {"Ba 5p": {"electrons_per_atom": 6.0, "centre_eV": -14.11, "lower_mark_eV": -14.4, "upper_mark_eV": -13.9}, "In 5s": {"electrons_per_atom": 1.4, "centre_eV": -5.37, "lower_mark_eV": -8.1, "upper_mark_eV": -2.8}, "In 5p": {"electrons_per_atom": 2.5, "centre_eV": -1.93, "lower_mark_eV": -7.9, "upper_mark_eV": -0.4}, "Ge 4s": {"electrons_per_atom": 1.4, "centre_eV": -8.42, "lower_mark_eV": -9.4, "upper_mark_eV": -4.6}, "Ge 4p": {"electrons_per_atom": 3.4, "centre_eV": -2.26, "lower_mark_eV": -5.9, "upper_mark_eV": -0.9}}, "states_at_the_fermi_level_per_eV_per_atom": 0.42, "mean_states_per_eV_per_atom_in_ranges_from_the_fermi_level": {"−1.5 to 0 eV": 0.6, "−0.3 to 0 eV": 0.38, "0 to 0.3 eV": 0.55, "0 to 1.5 eV": 0.62}, "shares_at_the_fermi_level_percent": {"Ba 5d": 44, "In 5p": 39, "Ge 4p": 8, "In 5s": 2, "Ge 4s": 1, "the rest": 5}, "states_at_the_fermi_level_per_eV_per_atom_of_its_element": {"Ba 5d": 0.46, "In 5s": 0.025, "In 5p": 0.41, "Ge 4s": 0.021, "Ge 4p": 0.16}}, "ground_state": {"method": "r²SCAN", "program": "our DFT code", "energy_above_hull_meV_per_atom": 80, "magnetic_order": "none"}, "notes_on_the_results": {"notes": ["Within 1.5 eV of the Fermi level the density of states, per eV and atom and averaged over about 0.1 eV, is highest (0.92) at −1.40 eV. It stays above half of that from −2.18 to −0.38 eV, which reaches beyond those 1.5 eV. Within 1.5 eV of the Fermi level it is lowest (0.37) at −0.15 eV."]}, "run_times": {"this_property": ["Our DFT code, r²SCAN single point with density of states, 2 runs (10 atoms, 9×9×9 k-mesh, 16×16×16 k-mesh for the density of states): 3.1 to 3.8 min each on 16 vCPUs (AMD EPYC).", "Of these, the runs added for the analysis of the shells (methods run: r²SCAN) used 50 vCPU-minutes.", "Of these, the runs added for the analysis of the Fermi level (methods run: r²SCAN) used 61 vCPU-minutes.", "A calculation may also rest on runs that weren't added for it."]}}